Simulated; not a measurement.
{"formula": "Ce2Hf2O7", "space_group": "Fd-3m", "property": "magnetic ordering temperature, exchange couplings and magnons", "method": {"name": "r²SCAN+U (U = 1 eV on Ce) fit to collinear orders' energies, with a classical Monte Carlo", "program": "The DFT code and UppASD 6.0.2", "known_error": "Our tests had too few crystals with such spins to give its error."}, "notes": ["These values belong to the calculated collinear order, which may well not be the real one, and another order would have others.", "The couplings are from the energies of collinear orders, with the relaxed crystal held. 10 runs were made, in cells of up to 44 atoms. The k-meshes have 25 to 27 points.", "The Curie–Weiss temperature is much rougher than an ordering temperature, and can have the wrong sign where couplings compete.", "With the same couplings, quantum spins S would have mean-field and Curie–Weiss temperatures (S + 1)/S times as large as these classical ones.", "With a U the couplings and magnons may still be too strong. Classical spins order too low, which can hide that in the temperature.", "The remaining notes are on the crystal's structure and ground state.", "In our tests on UO₂, CeO₂ and CeF₃, the gap in r²SCAN+U was about 1 to 3 eV too narrow (against the measured gaps in Chen and Kaltsoyannis, J. Phys. Chem. C 126, 11426, 2022; Lukens et al., Chemical Science, 2023; and Itoh et al., Journal of Luminescence, 2009).", "r²SCAN+U can choose the wrong magnetic order, or give one to a crystal that really has none."], "caution": "Some of these results are doubtful; see the notes after them.", "structure": {"origin_choice": 2, "cell": {"a": 10.717}, "sites": [["Ce", "16c", 0, 0, 0], ["Hf", "16d", 0.5, 0.5, 0.5], ["O", "8a", 0.125, 0.125, 0.125], ["O", "48f", 0.4188, 0.125, 0.125]], "relaxed_in": "r²SCAN+U (U = 1 eV on Ce)", "starting_structure": "a calculated one from the Alexandria database"}, "values": {"curie_temperature_K": null}, "ground_state": {"method": "r²SCAN+U", "program": "dft", "energy_above_hull_meV_per_atom": 0, "magnetic_order": "ferromagnetic", "kind_of_order_is_decided_in_this_method": false}, "notes_on_the_results": {"notes": ["The fit is too poor for any of the figures below to be given as a value. Such a misfit comes from couplings of more than two spins, from orbitals that are filled differently in different orders, or from longer couplings than could be fitted.", "They are fitted to E = −Σ J e·e over pairs of unit vectors, so a positive J favours parallel spins. There are 4 couplings, out to 7.6 Å, which take in those of longer bonds. Of the couplings, 3 are too small to tell from none, and taken as none. The fit misses the energies by 0.02 meV per spin, where those energies span 0.32 meV per spin. The spins are Ce 1.0 μB, by the orders' net moments. Spin–orbit coupling is left out, and the functional describes the f moments of Ce badly, so what follows may be far from the truth.", "The chief couplings in meV, each with the first atom's number of such neighbours: Ce–Ce +0.07 (6 at 3.79 Å).", "All of one atom's couplings add up to: Ce +0.44 meV.", "In the model this order is stable against every small turn, so no spiral, canting or other order lies lower.", "In a classical Monte Carlo (UppASD) it orders at 1.1 K, against 1.7 K in mean field. The Curie–Weiss temperature is +1.7 K for these classical spins.", "Magnons, by UppASD's linear spin-wave theory without anisotropy: their band is 1.2 meV wide, and the stiffness D of ħω = Dq² is 2.1 meV Å². That is an exchange stiffness A of 0.01 pJ/m.", "The remaining notes are on the crystal's structure and ground state.", "The magnetic order is undecided, since the lowest states are too close to rank with confidence.", "The gap depends on the order: in r²SCAN+U and on the same k-points, another state, with opposed spins and no net moment, has a gap that is 0.12 eV wider."]}, "run_times": {"this_property": ["r²SCAN+U single point, 8 runs (spin-polarised): from 1.8 min (44 atoms, 3×3×3 k-mesh) to 23 min (44 atoms, 25 k-points) on 16 vCPUs (Intel Xeon), summing to 63 min.", "r²SCAN+U single point, 2 runs (22 atoms, 3×3×3 k-mesh, spin-polarised): 3.1 to 8.4 min each on 4 vCPUs (Intel Xeon).", "UppASD, classical Heisenberg Monte Carlo temperature scan with the model's ground state and spin waves (4 spins and 12 couplings per cell, supercells of some thousands of spins): 18 s on 16 vCPUs (AMD EPYC).", "Together these used 18 vCPU-hours."]}}